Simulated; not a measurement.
{"formula": "Co3S4", "space_group": "Fd-3m", "property": "relaxed structure and ground state", "method": {"name": "PBE0", "program": "dft", "in_general": "The crystal is relaxed with density functional theory in a plane-wave PAW code, using PBE0, a hybrid functional with a quarter of exact exchange, with spin. DFT starts from a learned potential's guess (PET-MAD or PET-OMat) where that lies near the starting structure, and from the starting structure too where the guess goes far. A few collinear magnetic orders are tried wherever a moment survives, and the relaxation keeps the starting symmetry unless such an order lowers it. All this is at 0 K, for perfectly ordered crystals, without zero-point energy, spin–orbit coupling, a Hubbard U or long-range dispersion forces. Here r²SCAN relaxes each crystal first and searches its magnetic orders. PBE0 then relaxes it again on a coarser k-mesh, and its energy is corrected to the usual mesh by the change that r²SCAN shows between the two. In HSE06, where we tested it, that leaves an error of about 2 meV per atom in an insulator, and up to 20 in a metal. Where both functionals give a crystal no moments and a gap of over 0.15 eV, and r²SCAN shows that the coarser mesh displaces its structure, that is corrected in the same way.", "caveats": ["The hcp Co that was compared keeps the crystal's symmetry. In our tests in HSE06, a state of its d orbitals with lower symmetry lay up to 0.11 eV per atom below that, though still above fcc Co."]}, "notes": ["The hcp Co that was compared keeps the crystal's symmetry. In our tests in HSE06, a state of its d orbitals with lower symmetry lay up to 0.11 eV per atom below that, though still above fcc Co."], "caution": "Some of these results are doubtful; see the notes after them.", "values": {"volume_Å3_per_atom": 15.57, "density_g_per_cm3": 4.65, "formation_energy_eV_per_atom": -0.635, "band_gap_eV": 2.42, "least_direct_gap_eV": 2.99, "magnetic_order": "antiferromagnetic", "net_spin_moment_μB_per_formula_unit": 0.0, "largest_atomic_spin_moment_μB": 2.45}, "structure": {"origin_choice": 2, "cell": {"a": 9.553}, "sites": [["Co", "8a", 0.125, 0.125, 0.125], ["Co", "16d", 0.5, 0.5, 0.5], ["S", "32e", 0.2641, 0.2641, 0.2641]], "relaxed_in": "PBE0", "starting_structure": "a measured one from the Crystallography Open Database", "before_relaxation": {"space_group": "Fd-3m", "origin_choice": 2, "cell": {"a": 9.401}, "sites": [["Co", "8a", 0.125, 0.125, 0.125], ["Co", "16d", 0.5, 0.5, 0.5], ["S", "32e", 0.26, 0.26, 0.26]]}}, "measured": ["Measured at an unlisted temperature: a = 9.401 Å (Lundqvist and Westgren, Zeitschrift für anorganische und allgemeine Chemie, 1938; COD 1011005). Cells that old were often given in kX units, and so may be 0.2% too short. The relaxed volume is 4.9% larger. In the measured cell, the relaxed fractional coordinates put every atom within 0.07 Å of its measured place. One Co atom's 4 nearest S in the measured crystal lie at a mean of 2.20 Å, and in the relaxed one the same atoms lie at a mean of 2.30 Å. Either the calculation or the measurement may be at fault, since published coordinates are often much less sure than the cell."], "notes_on_the_results": {"notes": ["Relaxed Co₃S₄: space group Fd-3m, 14 atoms in the primitive cell, 15.57 Å³ per atom, 4.65 g/cm³", "Neighbours: Co1 has 4 S at 2.30 Å [CoS₄ tetrahedron]. Co2 has 6 S at 2.26 Å [CoS₆ octahedron, angles 83 to 97°]. S has 4 Co (3 at 2.26 and 1 at 2.30 Å). The shortest Co–Co distance is 3.38 Å.", "Formation energy: −0.635 eV per atom, from ferromagnetic fcc Co (space group Fm-3m; PBE0 puts this form 130 meV per atom lower than hcp Co) and orthorhombic S₈ (space group Fddd).", "Magnetism: antiferromagnetic, with no net moment. Spins are opposed in all of the Co1–Co1 pairs at 4.14 Å. The spins form alternating (100) layers, 2.4 Å apart. The moments within atomic spheres, whose radii are about 0.4 of each atom's shortest bond and so grow with it, are Co1 ±2.45 μB. r²SCAN searched the magnetic orders from 16 collinear starts, and its best with opposed spins was then relaxed in PBE0, as were parallel spins. In PBE0 it lies 24 meV per magnetic atom below them. In r²SCAN itself, the best order with opposed spins lies 128 meV per magnetic atom below parallel spins. The parallel state has little or no gap there.", "r²SCAN had relaxed the crystal to 15.05 Å³ per atom.", "In our tests HSE06 gave gaps of over 1 eV to several magnetic chalcogenides of V to Ni that may really be metals. So this one's gap may be false too, and its energy and structure are less sure than usual.", "Band gap (PBE0): 2.42 eV, indirect, from a point near k = (0.33, 0.33, 0.33) to a point near k = (1, 0.08, 0). The least direct gap is 2.99 eV, at a point near k = (1, 0.08, 0). On this structure r²SCAN's gap is 0.65 eV, from L to a point near k = (1, 0.08, 0), and its least direct gap is 0.79 eV. Here k is in the reciprocal axes of the conventional cell."], "on_the_method": {"caveats": ["In our tests HSE06 gave gaps of over 1 eV to several magnetic chalcogenides of V to Ni that may really be metals. So this one's gap may be false too, and its energy and structure are less sure than usual."]}}, "run_times": {"this_calculation": ["r²SCAN single point, 21 runs (14 atoms): from 7 s (6×6×6 k-mesh, light settings) to 31 s (6×6×6 k-mesh, spin-polarised, light settings) on 4 vCPUs, summing to 5.4 min.", "r²SCAN single point, 5 runs (spin-polarised, light settings): from 10 s (14 atoms, 6×6×6 k-mesh) to 34 s (28 atoms, 108 k-points) on 16 vCPUs, summing to 1.7 min.", "r²SCAN relaxation, 3 runs (14 atoms): from 7 s (6×6×6 k-mesh, 5 steps) to 12 s (6×6×6 k-mesh, spin-polarised, 7 steps) on 16 vCPUs (AMD EPYC), summing to 28 s.", "PBE0 single point, 4 runs (14 atoms, spin-polarised): from 16 s (3×3×3 k-mesh) to 41 s (4×4×4 k-mesh) on 16 vCPUs (AMD EPYC), summing to 2.0 min.", "PBEsol+U single point, 14 runs (14 atoms, 16 k-points, spin-polarised): 3 to 12 s each on 4 vCPUs, summing to 1.8 min.", "PBEsol+U search for the lowest filling of the orbitals, 3 runs (14 atoms, 16 k-points, spin-polarised, light settings): 14 to 27 s each on 4 vCPUs (Intel Xeon), summing to 66 s.", "PBE0 single point, 3 runs (14 atoms, 4×4×4 k-mesh, spin-polarised): 50 to 92 s each on 16 vCPUs, summing to 3.5 min.", "PBE0 relaxation, 3 runs (14 atoms, 4×4×4 k-mesh, spin-polarised): from 75 s (4 steps) to 3.1 min (5 steps) on 16 vCPUs, summing to 6.4 min.", "r²SCAN single point with band energies (14 atoms, 6×6×6 k-mesh, bands at 29 k-points, spin-polarised): 16 s on 16 vCPUs (Intel Xeon).", "r²SCAN single point with band energies, 2 runs (14 atoms, 6×6×6 k-mesh, spin-polarised): 18 s (bands at 13 k-points) and 23 s (bands at 15 k-points) on 4 vCPUs (Intel Xeon).", "PBE0 single point with band energies (14 atoms, 3×3×3 k-mesh, bands at 4 k-points, spin-polarised): 35 s on 16 vCPUs (AMD EPYC).", "Together these used 4.6 vCPU-hours."]}}